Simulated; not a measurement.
{"formula": "AgC2N3", "space_group": "P3_121", "property": "Raman spectrum", "method": {"name": "harmonic modes at Γ, from force constants by displacements in r²SCAN+rVV10, and Born charges and Raman tensors by perturbation theory in r²SCAN, with Placzek's formula for a powder's areas at 532 nm and 300 K, off resonance", "program": "The DFT code for the Raman tensors, 0.2.0 for the vibrations, the Born charges and the permittivity, and 0.2.0 for the crystal's structure, with our own scripts for the modes, their symmetries and their areas", "known_error": "In our tests on 40 insulators, half of 110 measured Raman lines were met within 1.4%, and nine in ten within 7%; the line of largest area was the one that is measured strongest in 8 of 10 crystals (whose spectra we took from memory), and no efficiency was set against a measured one."}, "notes": ["Strongest means of largest area. Widths aren't calculated, and a narrow line may stand taller.", "Polar modes are given at their transverse frequencies, with only the Raman area that is scattered near those. Their longitudinal and oblique waves scatter at other frequencies, and are left out of the lines, the total and the shares.", "Stability away from Γ wasn't calculated.", "The remaining notes are on the crystal's structure and ground state.", "The gap in r²SCAN+rVV10 is typically 20 to 30% too narrow, by our tests."], "caution": "Some of these results are doubtful; see the notes after them.", "values": {"lines_allowed_by_symmetry": 25, "strongest_line_cm-1": 2335, "strongest_line_percent_of_area": 30, "strongest_line_efficiency_1e-9_per_cm_per_sr": 1000, "total_efficiency_1e-9_per_cm_per_sr": 3400, "lines": [{"frequency_cm-1": 57, "symmetry": "E", "area_percent_of_strongest": 39, "kinetic_energy_and_motion": "N 45%, Ag 40%, C 15%"}, {"frequency_cm-1": 69, "symmetry": "E", "area_percent_of_strongest": 61, "kinetic_energy_and_motion": "N 66%, Ag 20%; turns C₂N₃ groups"}, {"frequency_cm-1": 84, "symmetry": "A1", "area_percent_of_strongest": 7, "kinetic_energy_and_motion": "N 75%, C 16%; turns C₂N₃ groups"}, {"frequency_cm-1": 119, "symmetry": "E", "area_percent_of_strongest": 18, "kinetic_energy_and_motion": "N 80%; turns C₂N₃ groups"}, {"frequency_cm-1": 221, "symmetry": "A1", "area_percent_of_strongest": 58, "kinetic_energy_and_motion": "N 83%, C 17%; bends C₂N₃ groups"}, {"frequency_cm-1": 636, "symmetry": "A1", "area_percent_of_strongest": 16, "kinetic_energy_and_motion": "C 65%, N 35%; bends C₂N₃ groups"}, {"frequency_cm-1": 977, "symmetry": "A1", "area_percent_of_strongest": 24, "kinetic_energy_and_motion": "N 80%, C 20%; stretches C–N symmetrically"}, {"frequency_cm-1": 2335, "symmetry": "A1", "area_percent_of_strongest": 100, "kinetic_energy_and_motion": "C 67%, N 33%; stretches C–N"}, {"frequency_cm-1": 2387, "symmetry": "E", "area_percent_of_strongest": 2, "kinetic_energy_and_motion": "C 64%, N 36%; stretches C–N"}], "other_lines_cm-1": [18, 20, 33, 97, 97, 164, 235, 310, 471, 494, 513, 513, 638, 980, 1480, 2335], "optical_modes_by_where_symmetry_allows_them": {"Raman": "8A1", "infrared": "9A2", "Raman and infrared": "17E"}, "mean_electronic_permittivity": 3.84}, "structure": {"cell": {"a": 3.415, "c": 23.801}, "sites": [["Ag", "3a", 0.3314, 0, "1/3"], ["C", "6c", 0.0746, 0.4921, 0.214], ["N", "3b", 0.2867, 0, "5/6"], ["N", "6c", 0.1433, 0.6336, 0.2598]], "relaxed_in": "r²SCAN+rVV10", "starting_structure": "a calculated one from the Materials Project"}, "ground_state": {"method": "r²SCAN+rVV10", "program": "dft", "energy_above_hull_meV_per_atom": 411, "magnetic_order": "none"}, "notes_on_the_results": {"notes": ["Of the 25 lines, 9 are described in full. What is described has about 96% of the area, and takes in the 8 strongest above 50 cm⁻¹.", "Its lines under 50 cm⁻¹ aren't counted among the strongest, in the shares or in the efficiencies. They lie close to the laser's own line, and their areas go nearly as the inverse square of an unsure frequency. As calculated, and in percent of the strongest line above 50 cm⁻¹, those areas are 16 at 18, 3 at 20 and 7 at 33 cm⁻¹.", "The lowest frequency is too near zero to tell whether the crystal would distort, since for such a vibration a real one under 20 cm⁻¹ can't be told from an imaginary one.", "The structure was relaxed with older ones. The vibrations, the Born charges and the permittivity have the older ones too."]}, "run_times": {"this_property": ["r²SCAN+rVV10 finite-difference Γ-point phonons with their ground state (18 atoms, 49 k-points): 4.8 min on 16 vCPUs (AMD EPYC).", "r²SCAN DFPT permittivity and Born charges with their ground state (18 atoms, 49 k-points, 144-point k-mesh for the field's response in a reduced basis): 58 s on 16 vCPUs (AMD EPYC).", "r²SCAN DFPT Raman tensors and χ⁽²⁾ with their ground state (18 atoms, 25 k-points, further k-points of its own for the field's response): 2.6 min on 16 vCPUs (Intel Xeon).", "Together these used 2.2 vCPU-hours."]}}